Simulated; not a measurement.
{"formula": "Sc2ZrNiCu2In3", "space_group": "Amm2", "property": "orbital make-up of the electronic states", "method": {"name": "r²SCAN, with Löwdin's projections of the states", "program": "our DFT code", "known_error": "In our tests on 61 crystals, our DFT code and VASP agreed within 0.05 eV on a centre and 1 point on a share nine times in ten, but another choice of orbitals often changes a share by 10 to 60% of itself, and typically moves a centre by 0.1 eV, or by 0.3 for an early metal's d and 0.7 for a metal's p."}, "notes": ["Our DFT code projects the states on free atoms' orbitals, made orthogonal by Löwdin's method, and our own script averages over energy, so counts and shares are approximate.", "A shell's centre is the mean energy of the middle 80% of its filled states, over all its element's atoms, and its marks are the means around their 10% and 90% points. Its count includes its share of the bonds, so a formally empty shell has one too.", "Energies are from the Fermi level, and states are counted down to −12 eV, or −17 for Sc 3d, Zr 4d, In 5s and In 5p. A shell may have gaps between its marks, so its centre is a mean and needn't be a level. Weight in a distant band can pull a mark far out, and the centre too.", "Densities of states are of both spins, and are converged to about 5%, except beside narrow peaks and in dips. Those at the Fermi level are averaged over about 0.1 eV, so beside a steep edge they take in its tail.", "The rest of the states lies in shells that aren't named, such as most elements' outer s, or in no orbital, as between the atoms. Most metals' empty p shells aren't projected on, so their neighbours' counts and shares take in part of that weight.", "The d shell of Sc is wide enough to take in part of the neighbours' states, so its weight in the filled states and at the Fermi level can be too high.", "These states are calculated without spin–orbit coupling, which would split In 5p."], "values": {"filled_shells": {"Sc 3d": {"electrons_per_atom": 1.9, "centre_eV": -1.77, "lower_mark_eV": -4.9, "upper_mark_eV": -0.2}, "Zr 4d": {"electrons_per_atom": 3.1, "centre_eV": -1.93, "lower_mark_eV": -5.0, "upper_mark_eV": -0.3}, "Ni 3d": {"electrons_per_atom": 8.9, "centre_eV": -1.8, "lower_mark_eV": -2.7, "upper_mark_eV": -0.9}, "Cu 3d": {"electrons_per_atom": 9.7, "centre_eV": -3.39, "lower_mark_eV": -3.8, "upper_mark_eV": -2.8}, "In 5s": {"electrons_per_atom": 1.2, "centre_eV": -6.1, "lower_mark_eV": -8.3, "upper_mark_eV": -2.4}, "In 5p": {"electrons_per_atom": 2.6, "centre_eV": -2.72, "lower_mark_eV": -6.1, "upper_mark_eV": -0.5}}, "states_at_the_fermi_level_per_eV_per_atom": 0.49, "mean_states_per_eV_per_atom_in_ranges_from_the_fermi_level": {"−1.5 to 0 eV": 0.71, "−0.3 to 0 eV": 0.54, "0 to 0.3 eV": 0.48, "0 to 1.5 eV": 0.63}, "shares_at_the_fermi_level_percent": {"Sc 3d": 32, "Zr 4d": 28, "In 5p": 16, "Ni 3d": 7, "Cu 3d": 5, "In 5s": 1, "the rest": 11}, "states_at_the_fermi_level_per_eV_per_atom_of_its_element": {"Sc 3d": 0.71, "Zr 4d": 1.22, "Ni 3d": 0.31, "Cu 3d": 0.12, "In 5s": 0.016, "In 5p": 0.24}}, "structure": {"cell": {"a": 3.558, "b": 12.641, "c": 7.259}, "sites": [["Sc", "4d", 0, 0.1993, 0], ["Zr", "2a", 0, 0, 0.4024], ["Ni", "2a", 0, 0, 0.7961], ["Cu", "4e", 0.5, 0.1658, 0.3013], ["In", "2b", 0.5, 0, 0.0622], ["In", "4e", 0.5, 0.1328, 0.6698]], "relaxed_in": "r²SCAN", "starting_structure": "a calculated one from the Open Quantum Materials Database"}, "ground_state": {"method": "r²SCAN", "program": "our DFT code", "energy_above_hull_meV_per_atom": 17, "magnetic_order": "none"}, "notes_on_the_results": {"notes": ["Within 1.5 eV of the Fermi level the density of states, per eV and atom and averaged over about 0.1 eV, is highest (1.14) at +1.15 eV. Within 1.5 eV of the Fermi level it is lowest (0.32) at +0.60 eV."]}, "run_times": {"this_property": ["Our DFT code, r²SCAN single point with density of states (9 atoms, 360 k-points, 2,178-point k-mesh for the density of states): 59 s on 16 vCPUs (AMD EPYC)."]}}